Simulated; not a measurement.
{"formula": "Bi14O16(SO2)(SO4)4", "space_group": "C2", "property": "orbital make-up of the electronic states", "method": {"name": "r²SCAN, with Löwdin's projections of the states", "program": "our DFT code", "known_error": "In our tests on 61 crystals, our DFT code and VASP agreed within 0.05 eV on a centre and 1 point on a share nine times in ten, but another choice of orbitals often changes a share by 10 to 60% of itself, and typically moves a centre by 0.1 eV, or by 0.3 for an early metal's d and 0.7 for a metal's p."}, "notes": ["Our DFT code projects the states on free atoms' orbitals, made orthogonal by Löwdin's method, and our own script averages over energy, so counts and shares are approximate.", "A shell's centre is the mean energy of the middle 80% of its filled states, over all its element's atoms, and its marks are the means around their 10% and 90% points. Its count includes its share of the bonds, so a formally empty shell has one too.", "What a shell has below the lowest energy that is counted, as in the 2s bands of N, O and F, is left out, so its count can be short.", "Energies are from the valence-band top, and states are counted down to −12 eV, or −17 for Bi 6s. A shell may have gaps between its marks, so its centre is a mean and needn't be a level. Weight in a distant band can pull a mark far out, and the centre too.", "The shares of the highest filled and the lowest empty state are means over any states that are degenerate with them. Those within 0.3 eV can differ, since a flatter band nearby can outweigh that state.", "The rest of the states lies in shells that aren't named, such as most elements' outer s, or in no orbital, as between the atoms.", "These states are calculated without spin–orbit coupling, which would split Bi 6p.", "The remaining notes are on the crystal's structure and ground state.", "The gap in r²SCAN is typically 20 to 30% too narrow, by our tests.", "With spin–orbit coupling a gap in r²SCAN is usually too narrow, so it needn't be nearer the real one than the gap without."], "caution": "The crystal's structure or ground state is in some doubt; see the notes after the results.", "values": {"filled_shells": {"Bi 6s": {"electrons_per_atom": 1.7, "centre_eV": -10.06, "lower_mark_eV": -12.3, "upper_mark_eV": -3.3}, "Bi 6p": {"electrons_per_atom": 1.3, "centre_eV": -5.34, "lower_mark_eV": -7.8, "upper_mark_eV": -3.1}, "S 3p": {"electrons_per_atom": 1.5, "centre_eV": -7.5, "lower_mark_eV": -9.1, "upper_mark_eV": -2.3}, "O 2p": {"electrons_per_atom": 4.9, "centre_eV": -4.77, "lower_mark_eV": -8.5, "upper_mark_eV": -2.8}}, "shares_within_0.3_eV_of_the_valence_band_top_percent": {"O 2p": 43, "S 3p": 35, "Bi 6p": 14, "Bi 6s": 2, "the rest": 6}, "shares_within_0.3_eV_of_the_conduction_band_bottom_percent": {"Bi 6p": 67, "O 2p": 12, "S 3p": 5, "Bi 6s": 1, "the rest": 15}, "shares_of_the_highest_filled_state_percent": {"O 2p": 44, "S 3p": 36, "Bi 6p": 13, "Bi 6s": 2, "the rest": 5}, "shares_of_the_lowest_empty_state_percent": {"Bi 6p": 65, "O 2p": 12, "S 3p": 7, "the rest": 16}}, "structure": {"cell": {"a": 21.982, "b": 5.696, "c": 14.94, "beta": 119.12}, "sites": [["Bi", "4c", 0.0084, 0, 0.2019], ["Bi", "4c", 0.0377, 0.5003, 0.3887], ["Bi", "4c", 0.1345, -0.0134, 0.0758], ["Bi", "4c", 0.1459, 0.4237, 0.2573], ["Bi", "4c", 0.1828, 0.9006, 0.4671], ["Bi", "4c", 0.2103, 0.4639, 0.6511], ["Bi", "4c", 0.239, 0.0021, 0.8634], ["S", "2a", 0, 0.7089, 0], ["S", "4c", 0.0922, 0.0084, 0.6221], ["S", "4c", 0.14, 0.51, 0.8852], ["O", "4c", 0.0642, 0.5459, 0.8237], ["O", "4c", 0.0607, 1.079, 0.685], ["O", "4c", 0.065, 0.5538, 0.0659], ["O", "4c", 0.0698, 0.2639, 0.3119], ["O", "4c", 0.0704, 0.7664, 0.3171], ["O", "4c", 0.0719, 0.772, 0.5802], ["O", "4c", 0.0798, 0.1845, 0.5423], ["O", "4c", 0.0972, 0.0662, 0.1805], ["O", "4c", 0.1475, 0.5447, 0.4857], ["O", "4c", 0.1703, 0.6885, 0.971], ["O", "4c", 0.1566, 0.2745, 0.9345], ["O", "4c", 0.1752, 0.5415, 0.8237], ["O", "4c", 0.1718, 0.0075, 0.6895], ["O", "4c", 0.2093, 0.7534, 0.1821], ["O", "4c", 0.2026, 0.2628, 0.1725], ["O", "4c", 0.2298, 0.2216, 0.3831], ["O", "4c", 0.2332, 0.7292, 0.395]], "relaxed_in": "r²SCAN", "starting_structure": "a calculated one from the Open Quantum Materials Database"}, "ground_state": {"method": "r²SCAN", "program": "our DFT code", "energy_above_hull_meV_per_atom": 31, "magnetic_order": "none"}, "notes_on_the_results": {"notes": ["The remaining notes are on the crystal's structure and ground state.", "The crystal's relaxation moved far from the starting structure.", "The ground state's band edges weren't searched for again with spin–orbit coupling, so its gap with that may be too wide."]}, "run_times": {"this_property": ["Our DFT code, r²SCAN single point with density of states (53 atoms, 5×5×5 k-mesh, 11×11×11 k-mesh for the density of states): 32 min on 16 vCPUs (AMD EPYC)."]}}